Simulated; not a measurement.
{"formula": "Mg2Ir3Ge2", "space_group": "R-3m", "property": "Mössbauer parameters", "of": {"nucleus": "193Ir"}, "method": {"name": "r²SCAN", "program": "dft", "known_error": "These runs use's own PAW data, which differ from the ground state's."}, "notes": ["Spin–orbit coupling is left out, which can move the gradients at and beside Ir. In our tests it moved some heavy elements' by next to nothing, and Bi's in Bi₂Se₃ by over half."], "caution": "Some of these results are doubtful; see the notes after them.", "values": {"sites": {"Ir1": {"isomer_shift_mm_per_s": -1.46, "quadrupole_splitting_mm_per_s": 0.65, "Vzz_1e21_V_per_m2": 4.19, "asymmetry": 0, "Vzz_axis": "along c (towards a neighbouring Mg)"}, "Ir2": {"isomer_shift_mm_per_s": 0.18, "quadrupole_splitting_mm_per_s": 0.72, "Vzz_1e21_V_per_m2": 4.66, "asymmetry": 0, "Vzz_axis": "along c (towards a neighbouring Ge)"}}, "mean_isomer_shift_mm_per_s": -0.37}, "structure": {"cell": {"a": 4.284, "c": 20.906}, "sites": [["Mg", "6c", 0, 0, 0.1309], ["Ir", "3a", 0, 0, 0], ["Ir", "6c", 0, 0, 0.2644], ["Ge", "6c", 0, 0, 0.391]], "relaxed_in": "r²SCAN", "starting_structure": "a calculated one from the Alexandria database"}, "ground_state": {"method": "r²SCAN", "program": "dft", "energy_above_hull_meV_per_atom": 56, "magnetic_order": "none"}, "notes_on_the_results": {"notes": ["The parameters are for atoms at rest. Velocities are for the γ ray of 73 keV. The splitting has the sign of eQVzz, for the ground level's tabulated quadrupole moment Q of +751 mb (Stone, IAEA, INDC(NDS)-0833, 2021). A site's number counts its element's sites in the structure's order.", "At Ir2, a coarser mesh of k-points changes the quadrupole splitting by 0.04 mm/s.", "By Löwdin's projections in the DFT code, Ir1's d orbitals hold 8.23 electrons, and dxy + dx²−y² − (dxz + dyz)/2 − dz² is −0.16, with z along the axis of Vzz; Ir2's d orbitals hold 8.31 electrons, and dxy + dx²−y² − (dxz + dyz)/2 − dz² is −0.12, with z along the axis of Vzz. These counts move charge from anions to cations, so they compare only between sites with like neighbours, and to about 0.03 electron. A positive imbalance makes Vzz more positive, but uneven p orbitals, which aren't counted, often outweigh it.", "The isomer shift is against Ir metal, from the density at the nucleus by a straight line that is fitted to the measured shifts of 7 sites. So few sites make the known error itself unsure, and five of them are complex ions, which we calculated in salts of our own choice."]}, "run_times": {"this_property": ["r²SCAN single point with electric field gradients (7 atoms, 4,000 k-points): 2.4 min on 4 vCPUs (Intel Xeon).", "r²SCAN single point with electric field gradients on a coarser k-mesh as a check (7 atoms, 1,728 k-points): 62 s on 4 vCPUs (Intel Xeon).", "r²SCAN single point (7 atoms, 864 k-points): 14 s on 4 vCPUs (AMD EPYC).", "Together these used 15 vCPU-minutes."]}}